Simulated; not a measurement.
{"formula": "Nb2VB6", "space_group": "P6/mmm", "property": "plasma frequency and Fermi velocity", "method": {"name": "r²SCAN", "program": "The DFT code and BoltzTraP2 26.3.1", "known_error": "In our tests on 28 metals, its plasma frequencies missed the measured ones by 13% in the median and were mostly too high, most of all in the magnets Fe and FeSn, at 1.7 and 2.6 times the measured."}, "notes": ["BoltzTraP2 interpolated the bands from 1352 irreducible k-points. The sums over the Fermi surface are at 300 K, without spin–orbit coupling. The plasma frequency is Drude's, unscreened. All electrons are taken to have one mean free path λ, which isn't calculated. Correlations that make electrons heavier are left out."], "structure": {"cell": {"a": 3.066, "c": 9.666}, "sites": [["Nb", "2e", 0, 0, 0.3261], ["V", "1a", 0, 0, 0], ["B", "2d", "1/3", "2/3", 0.5], ["B", "4h", "1/3", "2/3", 0.1532]], "relaxed_in": "r²SCAN", "starting_structure": "a calculated one, made by putting other elements into a structure from the Materials Project or the Crystallography Open Database and relaxing it with the learned potential PET-OMat"}, "values": {"plasma_frequency_eV": 6.64, "rms_fermi_velocity_1e5_m_per_s": 6.57, "resistivity_times_mean_free_path_1e-16_ohm_m2": 7.63, "lowest_plasma_frequency_eV": 6.09, "highest_plasma_frequency_eV": 6.9, "resistivity_times_mean_free_path_along_best_axis_1e-16_ohm_m2": 6.91, "resistivity_times_mean_free_path_along_worst_axis_1e-16_ohm_m2": 9.63}, "ground_state": {"method": "r²SCAN", "program": "dft", "energy_above_hull_meV_per_atom": 14, "magnetic_order": "none"}, "notes_on_the_results": {"notes": ["The plasma frequency is 6.90 eV in the ab plane and 6.09 along c, with a root mean square of 6.64. On their own k-mesh, these sums have 0.34 states per eV and atom at the Fermi level.", "The resistivity times λ is 6.91 × 10⁻¹⁶ Ω m² in the ab plane and 9.63 along c, with a harmonic mean of 7.63."]}, "run_times": {"this_property": ["r²SCAN single point with band energies, 2 runs (9 atoms, 676 k-points): 9 s (bands at 81 k-points) and 9 s (bands at 192 k-points) on 4 vCPUs (AMD EPYC).", "r²SCAN single point with band energies, 5 runs (9 atoms, 676 k-points): from 6 s (bands at 320 k-points) to 10 s (bands at 1,352 k-points) on 16 vCPUs (AMD EPYC), summing to 37 s.", "BoltzTraP2, band interpolation and Boltzmann transport, 4 runs (9 atoms, 7 bands): from 15 s (81 irreducible k-points) to 31 s (1,352 irreducible k-points) on 4 vCPUs (AMD EPYC), summing to 81 s.", "Together these used 16 vCPU-minutes."]}}